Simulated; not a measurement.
{"formula": "Ag3ZrF7", "space_group": "Cm", "property": "dielectric response", "method": {"name": "r²SCAN perturbation theory, at 0 K", "program": "dft"}, "notes": ["The indices and the reflectance, at normal incidence, hold well below the gap and above the vibrations, and the polarisability is by Clausius and Mossotti's relation. A single permittivity is a mean over directions, and the single index and the reflectance follow from the mean electronic permittivity. The principal indices are listed lowest first, and the birefringence is their spread.", "Tensors have x along a and y in the plane of a and b, and a Born tensor is that of the atom at its site's listed position, with a row for each direction of the field. An element's sites are numbered in the structure's order.", "The listed frequencies are harmonic, at Γ and transverse, with each degenerate set given once. Stability away from Γ wasn't calculated.", "The remaining notes are on the crystal's structure and ground state.", "r²SCAN puts Cu's and Ag's filled d levels too high, so such a compound's gap is typically 1 to 2 eV too narrow, and can close."], "caution": "Some of these results are doubtful; see the notes after them.", "values": {"static_permittivity": null, "electronic_permittivity": 2.95, "ionic_permittivity": null, "refractive_index": 1.72, "principal_refractive_indices": [1.699, 1.718, 1.734], "birefringence": 0.035, "reflectance_below_the_gap": 0.07, "electronic_polarisability_Å3_per_formula_unit": 15.0, "static_permittivity_tensor": null, "electronic_permittivity_tensor": [[2.92, 0, -0.05], [0, 2.95, 0], [-0.05, 0, 2.98]], "born_charges_e": [{"site": "Ag1", "mean": 1.42, "tensor": [[1.66, 0, 0.1], [0, 1.41, 0], [0.05, 0, 1.17]]}, {"site": "Ag2", "mean": 1.4, "tensor": [[1.51, -0.01, 0.1], [0.04, 1.16, 0.21], [0.07, 0.27, 1.51]]}, {"site": "Zr", "mean": 4.74, "tensor": [[4.7, 0, -0.06], [0, 4.75, 0], [0.41, 0, 4.76]]}, {"site": "F1", "mean": -1.23, "tensor": [[-1.95, 0, 0.13], [0, -0.79, 0], [-0.22, 0, -0.95]]}, {"site": "F2", "mean": -1.29, "tensor": [[-1.48, 0, 0.47], [0, -1.15, 0], [0.44, 0, -1.23]]}, {"site": "F3", "mean": -1.25, "tensor": [[-1.58, 0, -0.24], [0, -0.79, 0], [-0.28, 0, -1.39]]}, {"site": "F4", "mean": -1.28, "tensor": [[-0.97, -0.03, -0.01], [-0.19, -1.39, 0.51], [-0.02, 0.56, -1.46]]}, {"site": "F5", "mean": -1.31, "tensor": [[-1.22, 0.07, -0.29], [0.05, -1.49, 0.5], [-0.25, 0.53, -1.23]]}], "infrared_active_frequencies_cm-1": [20, 43, 53, 65, 81, 91, 98, 102, 113, 119, 121, 148, 160, 168, 203, 205, 240, 256, 266, 278, 279, 322, 330, 345, 386, 399, 432, 437, 447, 546], "permittivity_that_each_adds": null, "other_optical_frequencies_cm-1": [], "highest_polar_longitudinal_frequency_cm-1": 554}, "structure": {"cell": {"a": 7.73, "b": 7.612, "c": 6.272, "beta": 119.99}, "sites": [["Ag", "2a", 0, 0, 0], ["Ag", "4b", 0.0103, 0.214, 0.6062], ["Zr", "2a", 0.5563, 0, 0.1073], ["F", "2a", 0.3392, 0, 0.2043], ["F", "2a", 0.6304, 0, 0.8292], ["F", "2a", 0.8697, 0, 0.2804], ["F", "4b", 0.1453, 0.2884, 0.338], ["F", "4b", 0.3651, 0.1892, 0.8626]], "relaxed_in": "r²SCAN", "starting_structure": "a calculated one from the Alexandria database"}, "ground_state": {"method": "r²SCAN", "program": "dft", "energy_above_hull_meV_per_atom": 15, "magnetic_order": "none"}, "notes_on_the_results": {"notes": ["The static permittivity is too unsure to count as a result. A polar vibration, at 20 cm⁻¹, is too near zero to tell whether the crystal would distort, since for such a vibration a real frequency under 23 cm⁻¹ can't be told from an imaginary one. As calculated, the static permittivity would be 38.7 along b, and from 7.05 to 11.1 in the plane of a and c, with a mean of 19.0. The polar vibrations' mean frequency, weighted by what each adds and taken over inverse squares, is only roughly 24 cm⁻¹.", "The lowest optical vibration's kinetic energy is 50% F and 45% Ag, and the highest one's 99% F.", "In this method a strain lowers the structure's energy, so it is mechanically unstable, and these values are for it undistorted."], "on_the_method": {"known_error": "In our tests against measurements, in r²SCAN, electronic permittivities under 5, in transition metals' compounds, were typically 10% off (4 crystals)."}}, "run_times": {"this_property": ["r²SCAN DFPT Γ-point phonons, permittivity and Born charges with their ground state (11 atoms, 100 k-points, further k-points of its own for the field's response): 79 s on 16 vCPUs (Intel Xeon)."]}}